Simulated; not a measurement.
{"formula": "Sr2LaWO6", "space_group": "C2/m", "property": "magnetic ground state among collinear orders", "method": {"name": "r²SCAN+U (U = 3 eV on W)", "program": "dft", "known_error": "On oxides and halides with a U in our tests, it told rightly whether a magnet has a net moment or is an antiferromagnet in 158 of 184, missed measured ordered moments by 0.3 μB on average, and gave an order to 10 of 11 that really have none. Its competing phases and elements may have used any of our builds. Put on one zero, their energies agreed within 0.13 meV per atom in nine of ten, but about one magnetic run in fifty ended in another state."}, "notes": ["The moments are spins alone, and a site's is that within a sphere whose radius is about 0.4 of its atom's shortest bond. That holds only a third to three quarters of a 4d or 5d ion's spin.", "The values with spin–orbit coupling rest on a further run, with no atom moved and the spins started along c. All the others leave it out.", "The gap in r²SCAN+U may be too narrow, but a U on Mo or W can also open a gap in a crystal that is really a metal.", "The magnetic orders were compared without spin–orbit coupling, which is strong on W, and can change which is lowest.", "A U can give moments to a compound with one d electron that really has none, as it does the metal SrVO₃, and VO₂, whose ions really pair."], "caution": "Some of these results are doubtful; see the notes after them.", "structure": {"cell": {"a": 10.15, "b": 6.001, "c": 6.016, "beta": 124.55}, "sites": [["Sr", "4i", 0.2452, 0, 0.7204], ["La", "2a", 0, 0, 0], ["W", "2d", 0, 0.5, 0.5], ["O", "4i", 0.2845, 0, 0.1788], ["O", "8j", 0.0619, 0.2648, 0.3347]], "relaxed_in": "r²SCAN+U (U = 3 eV on W)", "starting_structure": "a calculated one from the Alexandria database"}, "values": {"magnetic_order": "antiferromagnetic", "kind_of_order_is_decided_in_this_method": true, "net_moment_μB_per_formula_unit": 0.0, "site_moments_μB": {"W": [0.43, -0.43]}, "with_spin_orbit": {"sizes_of_spin_moments_μB": {"W": 0.42}}, "without_it_on_the_same_k_points": {"sizes_of_spin_moments_μB": {"W": 0.43}}, "list_of_orders": [{"order": "the ground state's order (spins opposed in half of the W–W pairs at 5.90 Å, all at 6.00 Å and 2/3 at 6.02 Å)", "energy_meV_per_magnetic_atom": -10.6}, {"order": "spins opposed in half of the W–W pairs at 5.90 Å, all at 6.00 Å and 1/3 at 6.02 Å", "energy_meV_per_magnetic_atom": -7.5}, {"order": "spins opposed in none of the W–W pairs at 5.90 Å, none at 6.00 Å and all at 6.02 Å", "energy_meV_per_magnetic_atom": -4.0}, {"order": "spins opposed in all of the W–W pairs at 5.90 Å, none at 6.00 Å and 1/3 at 6.02 Å", "energy_meV_per_magnetic_atom": -3.4}, {"order": "parallel spins", "energy_meV_per_magnetic_atom": 0}]}, "ground_state": {"method": "r²SCAN+U", "program": "dft", "energy_above_hull_meV_per_atom": 79}, "notes_on_the_results": {"notes": ["By their coarse meshes of k-points, the list's energies can be several meV off.", "The lowest calculated mixture of competing phases rests on the fitted energy of W, with which that metal's compounds are usually off by 0.1 eV for each of its atoms, and seldom by over 0.3. Alloys and other metal-rich compounds of W are left out in r²SCAN+U, and one of them might lower the mixture.", "Spins are opposed in half of the W–W pairs at 5.90 Å and in all at 6.00 Å. The spins form alternating (1 1 −1) layers, 4.2 Å apart.", "This is the lowest state found from seven collinear starts. The list's distances and energies, per W, are from rougher runs with fewer k-points, on the structure relaxed from parallel spins. With the full k-points, and relaxed only where that promised a gain, this state lies 10.6 meV per W below parallel spins. Relaxing this order promised next to no gain, so its structure is the one to which the parallel start relaxed. The list leaves out further states, from +0.8 up.", "The electrons with a U may settle in several states, and this is the lowest that a search found in this cell."]}}